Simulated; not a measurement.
{"formula": "Mo2N", "space_group": "Pbcn", "property": "surface energy and work function", "of": {"face": "(1 0 0)", "termination": "half a plane of N, with 2 Mo at 1.22 Å beneath it as cut"}, "method": {"name": "r²SCAN on a slab", "program": "dft", "known_error": "In our r²SCAN tests, work functions were 0.2 eV too low on average and up to 0.7 (37 faces of 16 crystals), and five elements' mean surface energies within 21% of measurement; compounds' are untested."}, "notes": ["The surface stress is rough: in our test on one face of a metal, it went from 0.8 to 1.9 N/m with the mesh and the thickness.", "The cut leaves half of one plane on each side, and a face that ends in a whole plane can have very different values.", "The cut breaks 40.0 Mo–Mo (2.86 to 3.11 Å) and 20.0 Mo–N (2.05 to 2.13 Å) bonds per nm², for the two new faces together.", "The slab is bare and stoichiometric. A learned potential (PET-OMat) chose its cut and starting positions, from which r²SCAN relaxed it. A reconstruction may have been missed, and no other thickness was tried."], "caution": "The crystal's structure or ground state is in some doubt; see the notes after the results.", "structure": {"cell": {"a": 4.871, "b": 5.965, "c": 5.027}, "sites": [["Mo", "8d", 0.2459, 0.1358, 0.0951], ["N", "4c", 0, 0.3819, 0.25]], "relaxed_in": "r²SCAN", "starting_structure": "a calculated one from the Alexandria database", "slab": {"atoms": 36, "thickness_A": 14.6, "surface_cell": {"a": 5.03, "b": 5.96, "gamma": 90.0}}}, "values": {"surface_energy_J_per_m2": 2.31, "work_function_eV": 5.01, "tensile_surface_stress_averaged_over_directions_N_per_m": 0.9, "outer_atoms_move_out_from_slab_middle_A": {"N": -0.28}}, "measured": ["Measured on Mo2N (phase not stated): work function 5.33 eV."], "ground_state": {"method": "r²SCAN", "program": "dft", "energy_above_hull_meV_per_atom": 45, "magnetic_order": "none"}, "notes_on_the_results": {"notes": ["Another cut of this face gives 2.47 J/m², as the mean of its two sides.", "The remaining notes are on the crystal's structure and ground state.", "Another structure of this formula, one built by analogy with a form of Tc₂N, in space group P6_3/mmc, lies 26 meV per atom below the crystal."]}, "run_times": {"this_property": ["The learned potential PET-OMat, first guess at the structure, which DFT may not use (12 atoms): 12 s on 4 vCPUs (AMD EPYC).", "The learned potential PET-OMat, screening and relaxations of candidate slabs, 4 runs (at most 112 atoms): from 44 s (1 face) to 4.4 min (14 faces) on 16 vCPUs (AMD EPYC), summing to 7.0 min.", "r²SCAN relaxation in a fixed cell, 4 runs (cell with vacuum): from 27 s (24 atoms, 64 k-points, 6 steps) to 59 s (36 atoms, 56 k-points, 6 steps) on 16 vCPUs (AMD EPYC), summing to 3.2 min.", "r²SCAN single point, 7 runs: from 13 s (12 atoms, 1,540 k-points) to 62 s (36 atoms, 110 k-points, cell with vacuum) on 16 vCPUs, summing to 4.5 min.", "Together these used 3.9 vCPU-hours.", "These runs were for 4 cuts of its faces together."]}}